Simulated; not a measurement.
{"formula": "Sc2Pd", "space_group": "Pnma", "property": "relaxed structure and formation energy", "method": {"name": "r²SCAN", "program": "dft", "known_error": "On alloys and other crystals with few anions or none in our tests, it missed measured formation enthalpies by 0.05 eV per atom and volumes by 1.5% on average. Its competing phases and elements may have used any of our builds. Put on one zero, their energies agreed within 0.13 meV per atom in nine of ten, but about one magnetic run in fifty ended in another state."}, "notes": ["A learned potential took the relaxation's first steps, and DFT finished it. No distortion of lower symmetry was looked for, except any that an order of spins or orbitals brings, so the crystal may be unstable against one.", "The hull is built from a list of measured and predicted phases of these elements, in the same method. Most of those were relaxed by a learned potential and then loosely by DFT, which in a few left the potential's cell as it was.", "In our tests the cohesive energies of 22 transition metals missed by 0.4 eV per atom on average, and a compound carries its elements' errors in proportion.", "The states at the Fermi level are averaged over about 0.1 eV.", "A label such as Sc1 counts that element's sites, in the structure's order.", "The formation energy is relative to hcp Sc (ferromagnetic in r²SCAN, unlike the real metal; the moments lower that metal by about 40 meV per Sc atom) and fcc Pd (ferromagnetic in r²SCAN, unlike the real metal; the moments lower that metal by about 10 meV per Pd atom)."], "values": {"formation_energy_eV_per_atom": -0.646, "energy_above_hull_meV_per_atom": 16, "cohesive_energy_eV_per_atom": 4.7, "band_gap_eV": 0.0, "states_at_fermi_level_per_eV_per_atom": 1.07, "unenhanced_sommerfeld_coefficient_mJ_per_K2_per_mol_of_atoms": 2.53, "density_g_per_cm3": 5.31, "volume_Å3_per_atom": 20.46, "magnetic_order": "none", "dimensions_of_bonding": 3, "is_polar": false, "nearest_neighbours_Å": {"Sc–Pd": 2.67}, "neighbours": {"Sc1": "5 Pd (1 at 2.67, 2 at 2.91 and 2 at 3.36 Å) and 8 Sc at 3.19 to 3.46 Å", "Sc2": "4 Pd (1 at 2.68, 1 at 2.74 and 2 at 2.80 Å) and 8 Sc at 3.19 to 3.40 Å", "Pd": "9 Sc (7 at 2.67 to 2.91 and 2 at 3.36 Å)"}, "lowest_mixture_of_other_formulas": [{"formula": "Sc5Pd2", "space_group": "Cccm", "share_of_atoms": 0.778, "formation_energy_eV_per_atom": -0.527, "structure_is_from": "Alexandria"}, {"formula": "ScPd", "space_group": "Pm-3m", "share_of_atoms": 0.222, "formation_energy_eV_per_atom": -0.908, "structure_is_from": "the Materials Project"}], "energy_above_that_mixture_meV_per_atom": -34}, "structure": {"cell": {"a": 6.518, "b": 4.586, "c": 8.214}, "sites": [["Sc", "4c", 0.0163, 0.25, 0.1785], ["Sc", "4c", 0.1492, 0.25, 0.5791], ["Pd", "4c", 0.2383, 0.25, 0.9048]], "relaxed_in": "r²SCAN", "before_relaxation": {"source": "a calculated one from the Open Quantum Materials Database", "space_group": "Pnma", "cell": {"a": 6.477, "b": 4.605, "c": 8.229}, "sites": [["Sc", "4c", 0.0175, 0.25, 0.1819], ["Sc", "4c", 0.1509, 0.25, 0.5777], ["Pd", "4c", 0.2367, 0.25, 0.9041]]}}, "notes_on_the_results": {"notes": ["The crystal lies 16 meV per atom above another structure of this formula, one from the Materials Project in space group Fd-3m. That structure has a formation energy of −0.662 eV per atom and 20.1 Å³ per atom, and is listed with 24 atoms in its primitive cell. On its own mesh of k-points, that structure's gap is zero in r²SCAN. The Materials Project or the COD lists a sample in that space group.", "The relaxed crystal is itself among the listed phases, one built by analogy with a form of Sc₂Pt.", "No lower state came from starting with parallel or opposed spins."]}, "run_times": {"relaxation_and_ground_state": ["The learned potential PET-MAD, first guess at the structure, which DFT may not use (12 atoms): 15 s on 4 vCPUs (AMD EPYC).", "r²SCAN single point, 14 runs (12 atoms): from 16 s (144 k-points, light settings) to 89 s (144 k-points, spin-polarised, light settings) on 4 vCPUs, summing to 11 min.", "r²SCAN single point, 4 runs (12 atoms): from 8 s (360 k-points) to 12 s (144 k-points, spin-polarised, light settings) on 16 vCPUs (AMD EPYC), summing to 38 s.", "r²SCAN relaxation (12 atoms, 160 k-points, 5 steps): 20 s on 16 vCPUs (Intel Xeon).", "r²SCAN single point with band energies (12 atoms, 200 k-points, bands at 176 k-points): 15 s on 16 vCPUs (Intel Xeon).", "Together these used 65 vCPU-minutes."]}}